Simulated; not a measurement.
{"material": "amorphous Hf₆₅Ta₂₆Si₉ oxide", "family": "amorphous high-κ oxides", "design": {"base": "Hf", "second": "Ta", "second_percent": 26, "third": "Si", "third_percent": 9, "fourth": null, "fourth_percent": 0, "nitrogen": 0}, "nominal_atomic_percent": {"Hf": 20.77, "O": 68.05, "Si": 2.88, "Ta": 8.31}, "method": "One cell of this glass, which learned potentials quenched from the melt and DFT then relaxed. One cell's values scatter about the glass's. Springs kept the hot anions from pairing. So fast a quench leaves more disorder than a real glass has, and the composition may really crystallise or unmix. VASP then calculated the cells in r²SCAN+rVV10 at one k-point, without spin. A cell counts as relaxed if no force is over 0.15 eV/Å. A learned potential proposes how the ions follow a strain or a field, and directions in which it slides are pinned. That can leave one cell's modulus a fifth too high. The moduli are Voigt's averages, an upper bound. Neighbours are counted within 1.32 times the cation's usual distance to its three nearest anions, and their means are over the cations. The mean bond length averages each kind of bond's median. The formation energy is from the elements' crystals and molecules, whose runs had their own cutoff and k-meshes, with no correction. The electrons' responses are plain r²SCAN's. The spectrum is of independent electrons on a finer mesh, with the empty bands raised by HSE06's shift. Tauc's line is fitted where α is 30,000 to 200,000 per cm, and no gap is given where it ends well below the cells' lowest transitions. The index is at 633 nm, from ε∞ in a finite field, with that spectrum's dispersion.", "check_against_measurements": {"summary": "Against measurements on dense films and bulk glasses of oxides and oxynitrides, this method's mean error, and its root-mean-square error in a change, were: density 1% low and 5% (45 cases); Young's modulus 18% low and 21% (29 cases); index 1% high and 3% (34 cases); dielectric constant κ 3% low and 37% (76 cases); Tauc gap 13% low and 23% (31 cases, and 1 with no value). Over amorphous materials of all sorts, they were 1% high and 2% for 50 bond lengths, and 1% high and 13% for 53 coordination numbers. No formation energy or thermal conductivity was compared.", "properties": {"density": {"bar": "met", "least_change_taken_as_resolved": "12%"}, "Young's modulus": {"bar": "missed, with an error in a change of 21% (23% among films), against a bar of 11% and 64% for predicting no change", "least_change_taken_as_resolved": "26%"}, "refractive index": {"bar": "missed, with an error in a change of 4.1% among films, against a bar of 3.5% and 19% for predicting no change", "least_change_taken_as_resolved": "7%"}, "dielectric constant κ": {"bar": "missed, with an error in a change of 37% (45% among films), against a bar of 15% and 90% for predicting no change", "least_change_taken_as_resolved": "57%"}, "Tauc gap": {"bar": "missed, with an error in a change of 23%, against a bar of 9% and 39% for predicting no change", "least_change_taken_as_resolved": "26%"}, "mean bond length": {"bar": "missed, with an error in a change of 2.7% among films, against a bar of 2% and 22% for predicting no change", "least_change_taken_as_resolved": "4%"}, "mean coordination number": {"bar": "missed, with an error in a change of 13% (15% among films), against a bar of 10% and 69% for predicting no change", "least_change_taken_as_resolved": "17%"}}}, "atoms_in_the_cell": {"Hf": 21, "O": 68, "Si": 3, "Ta": 8}, "density_g_per_cm3": 8.398, "youngs_modulus_gpa": 123.026, "mean_coordination": 6.031, "mean_bond_length_angstrom": 2.054, "formation_energy_ev_per_atom": -3.471, "static_dielectric_constant": 20.188, "refractive_index": 2.055, "tauc_gap_ev": 4.998, "bulk_modulus_gpa": 112.606, "shear_modulus_gpa": 46.674, "electronic_dielectric_constant": 4.09, "hse06_gap_between_levels_at_gamma_ev": 4.908, "failures": [], "structure_from_the_learned_potential": {"cubic_cell_side_angstrom": 10.823, "positions_angstrom": {"Hf": [[0.307, 8.094, 5.075], [2.283, 9.868, 7.724], [3.946, 3.741, 9.485], [1.114, 7.642, 1.764], [5.329, 0.478, 3.977], [8.722, 3.294, 0.016], [8.429, 10.502, 4.73], [10.569, 6.017, 10.326], [5.676, 8.959, 0.747], [4.5, 5.467, 6.062], [7.254, 6.55, 9.512], [4.466, 7.389, 3.134], [0.738, 2.53, 9.244], [5.253, 0.213, 8.567], [1.988, 5.131, 4.17], [10.441, 2.296, 5.453], [6.778, 4.12, 7.819], [9.484, 8.737, 7.841], [0.072, 10.809, 2.398], [9.817, 4.824, 3.123], [2.417, 2.264, 1.6]], "O": [[1.982, 9.358, 5.52], [9.697, 1.706, 9.847], [6.447, 3.881, 3.179], [10.062, 0.874, 3.985], [7.941, 5.64, 7.913], [9.206, 0.702, 6.264], [4.664, 3.848, 7.486], [6.834, 0.634, 7.679], [1.217, 9.753, 0.866], [3.496, 0.744, 7.65], [3.068, 3.89, 5.417], [1.524, 7.254, 10.669], [2.49, 7.741, 8.174], [5.285, 6.705, 7.413], [5.882, 10.587, 10.411], [0.218, 6.281, 4.324], [2.272, 3.087, 10.606], [4.224, 5.442, 4.001], [0.541, 3.728, 4.142], [1.532, 1.77, 5.872], [8.543, 6.453, 3.04], [5.305, 7.787, 9.858], [2.373, 6.115, 6.195], [8.896, 10.396, 8.707], [4.623, 3.386, 0.703], [8.502, 5.405, 10.696], [4.608, 9.385, 7.391], [5.158, 7.376, 5.055], [7.245, 1.252, 4.064], [9.354, 8.829, 5.571], [0.411, 9.753, 7.638], [5.063, 5.94, 1.7], [1.462, 0.576, 9.475], [0.598, 1.6, 1.384], [5.992, 4.921, 9.543], [7.114, 2.118, 0.823], [3.477, 5.67, 9.805], [3.922, 9.451, 3.619], [10.339, 2.515, 7.522], [7.658, 2.804, 9.081], [6.351, 4.699, 5.734], [3.282, 0.633, 0.67], [4.952, 1.919, 9.639], [3.102, 9.581, 9.696], [2.773, 4.01, 2.583], [6.501, 9.784, 5.171], [10.57, 4.006, 10.221], [1.873, 0.361, 3.278], [7.412, 8.307, 7.638], [2.439, 6.977, 3.173], [9.467, 7.388, 9.276], [5.758, 10.699, 2.001], [3.605, 0.537, 5.12], [0.175, 7.307, 6.937], [4.524, 1.928, 2.601], [9.246, 3.49, 1.888], [6.318, 8.188, 2.543], [0.508, 8.953, 3.253], [7.729, 2.698, 6.637], [7.472, 8.08, 0.305], [5.249, 2.197, 5.333], [0.942, 5.575, 8.643], [8.914, 3.599, 4.613], [0.31, 5.718, 1.661], [3.772, 8.161, 1.082], [2.434, 3.03, 8.072], [9.97, 7.852, 1.116], [8.817, 9.707, 2.791]], "Si": [[1.485, 6.557, 7.525], [2.698, 10.259, 4.335], [2.184, 10.569, 10.665]], "Ta": [[8.34, 7.99, 2.034], [3.259, 2.272, 6.375], [8.665, 1.356, 8.126], [3.399, 7.46, 10.01], [7.028, 3.083, 4.888], [5.461, 1.432, 0.769], [4.796, 4.282, 2.416], [5.888, 8.349, 6.558]]}}, "structure_relaxed_by_dft": {"cubic_cell_side_angstrom": 10.799, "positions_angstrom": {"Hf": [[0.308, 8.094, 5.09], [2.27, 9.864, 7.702], [3.916, 3.716, 9.468], [1.113, 7.631, 1.778], [5.332, 0.463, 3.967], [8.7, 3.293, 0.029], [8.423, 10.483, 4.717], [10.538, 6.009, 10.328], [5.67, 8.95, 0.747], [4.484, 5.454, 6.044], [7.234, 6.545, 9.486], [4.466, 7.375, 3.124], [0.733, 2.526, 9.259], [5.235, 0.199, 8.547], [1.987, 5.122, 4.144], [10.417, 2.291, 5.441], [6.76, 4.109, 7.81], [9.448, 8.701, 7.82], [0.036, 10.776, 2.368], [9.795, 4.811, 3.132], [2.391, 2.231, 1.655]], "O": [[1.988, 9.357, 5.495], [9.68, 1.697, 9.845], [6.437, 3.87, 3.173], [10.054, 0.869, 3.977], [7.928, 5.631, 7.888], [9.196, 0.696, 6.25], [4.639, 3.839, 7.467], [6.82, 0.628, 7.665], [1.215, 9.723, 0.862], [3.489, 0.75, 7.622], [3.065, 3.886, 5.386], [1.53, 7.234, 10.659], [2.456, 7.734, 8.16], [5.263, 6.692, 7.411], [5.869, 10.569, 10.385], [0.228, 6.284, 4.312], [2.273, 3.05, 10.605], [4.22, 5.432, 3.982], [0.555, 3.705, 4.112], [1.525, 1.765, 5.846], [8.516, 6.428, 3.041], [5.299, 7.778, 9.834], [2.359, 6.101, 6.185], [8.894, 10.366, 8.703], [4.635, 3.381, 0.684], [8.477, 5.4, 10.689], [4.56, 9.361, 7.359], [5.156, 7.348, 5.043], [7.239, 1.253, 4.056], [9.315, 8.808, 5.558], [0.398, 9.709, 7.544], [5.069, 5.945, 1.674], [1.455, 0.547, 9.424], [0.575, 1.582, 1.347], [5.982, 4.911, 9.523], [7.11, 2.096, 0.817], [3.472, 5.651, 9.769], [3.922, 9.44, 3.602], [10.326, 2.499, 7.519], [7.65, 2.798, 9.069], [6.334, 4.686, 5.732], [3.272, 0.642, 0.664], [4.946, 1.916, 9.595], [3.112, 9.563, 9.668], [2.771, 4.023, 2.546], [6.484, 9.769, 5.16], [10.545, 4.0, 10.229], [1.862, 0.376, 3.233], [7.381, 8.297, 7.648], [2.448, 6.974, 3.172], [9.441, 7.372, 9.268], [5.743, 10.68, 1.997], [3.596, 0.564, 5.084], [0.143, 7.259, 6.93], [4.505, 1.934, 2.597], [9.22, 3.474, 1.903], [6.316, 8.184, 2.546], [0.512, 8.946, 3.259], [7.731, 2.692, 6.627], [7.459, 8.059, 0.303], [5.252, 2.19, 5.334], [0.943, 5.549, 8.647], [8.91, 3.603, 4.622], [0.321, 5.699, 1.679], [3.773, 8.155, 1.08], [2.411, 3.019, 8.056], [9.955, 7.813, 1.107], [8.809, 9.691, 2.775]], "Si": [[1.467, 6.532, 7.515], [2.687, 10.256, 4.302], [2.182, 10.543, 10.637]], "Ta": [[8.317, 7.963, 2.033], [3.259, 2.272, 6.359], [8.66, 1.351, 8.116], [3.388, 7.444, 9.981], [7.018, 3.078, 4.88], [5.442, 1.439, 0.756], [4.786, 4.282, 2.4], [5.862, 8.33, 6.547]]}}, "run_times": ["melt and quench on the learned potential PET-MAD-S 1.6 (with VASP's single points, to correct its pressure), 6 runs (97 to 100 atoms): 5,859 to 12,760 s each on 4 vCPUs (AMD EPYC).", "r²SCAN+rVV10 relaxation in VASP, 6 runs (97 to 100 atoms): 338 to 786 s each on 16 vCPUs (AMD EPYC, Intel Xeon).", "r²SCAN response to a field in VASP, 4 runs (97 to 100 atoms): 1,184 to 1,733 s each on 16 vCPUs (AMD EPYC, Intel Xeon).", "r²SCAN+rVV10 force constants in VASP, 4 runs (97 to 100 atoms): 694 to 734 s each on 16 vCPUs (AMD EPYC).", "r²SCAN+rVV10 elastic constants in VASP, 6 runs (97 to 100 atoms): 855 to 2,140 s each on 16 vCPUs (AMD EPYC, Intel Xeon).", "HSE06 levels in VASP, 4 runs (97 to 100 atoms): 276 to 430 s each on 16 vCPUs (AMD EPYC, Intel Xeon).", "r²SCAN optical spectrum in VASP, 4 runs (97 to 100 atoms): 651 to 846 s each on 16 vCPUs (AMD EPYC).", "r²SCAN response to a field in VASP (again, by damped steps, as the Born charges had missed their sum rule) (100 atoms): 3,059 s on 16 vCPUs (AMD EPYC)."]}